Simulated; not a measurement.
{"formula": "PaVSiO6", "space_group": "P312", "property": "band gap", "method": {"name": "HSE06, without phonons or spin–orbit coupling, but for the values that name the coupling", "program": "dft", "known_error": "In our tests on seven magnetic oxides of Ti or V, HSE06's gap was 0.9 to 2.2 eV wider than the measured one."}, "notes": ["Whether the gap is direct is judged in the zone of the magnetic cell, which is 4 times as large as the crystal's primitive cell and folds its bands.", "Excitations within a partly filled d shell can absorb light far below this gap.", "That is with the moments along c, and is only an estimate, since a magnet's band edges may be other states in the two methods.", "The remaining notes are on the crystal's structure and ground state.", "Few compounds of Pa have been made, so a missing competing phase is likelier than usual.", "r²SCAN can choose the wrong magnetic order, or give one to a crystal that really has none."], "values": {"band_gap_eV": 2.76, "gap_type": "indirect", "least_direct_gap_eV": 2.81, "band_gap_with_spin_orbit_eV": 2.74}, "structure": {"cell": {"a": 4.931, "c": 4.697}, "sites": [["Pa", "1a", 0, 0, 0], ["V", "1d", "1/3", "2/3", 0.5], ["Si", "1f", "2/3", "1/3", 0.5], ["O", "6l", 0.371, 0.0293, 0.7164]], "relaxed_in": "r²SCAN", "starting_structure": "a calculated one from the Alexandria database"}, "ground_state": {"method": "r²SCAN", "program": "dft", "energy_above_hull_meV_per_atom": 95, "band_gap_eV": 0.73, "band_gap_with_spin_orbit_eV": 0.71, "magnetic_order": "antiferromagnetic"}, "notes_on_the_results": {"notes": ["The gap with spin–orbit coupling is HSE06's, less the 0.02 eV that the coupling takes from the gap in r²SCAN on this structure."]}, "run_times": {"this_property": ["HSE06 single point with band energies, with its SCF unconverged, 2 runs (36 atoms, 18 k-points, bands at 7 k-points, spin-polarised): 1.7 to 2.9 min each on 16 vCPUs (AMD EPYC).", "PBEsol+U single point, 2 runs (36 atoms, 9 k-points, spin-polarised): 34 to 71 s each on 4 vCPUs (Intel Xeon).", "PBEsol+U search for the lowest filling of the orbitals (36 atoms, 9 k-points, spin-polarised, light settings): 7.9 min on 4 vCPUs (Intel Xeon).", "HSE06 single point with band energies (36 atoms, 18 k-points, bands at 7 k-points, spin-polarised): 8.3 min on 16 vCPUs (AMD EPYC).", "Together these used 4.1 vCPU-hours."]}}